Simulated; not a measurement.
{"formula": "Y6Ge2PTe3", "space_group": "C2/m", "property": "Bader charges", "method": {"name": "r²SCAN+rVV10, with Bader's analysis of the density", "program": "our DFT code", "known_error": "In our tests on over 100 crystals, our DFT code's and VASP's mean charges of an element differed by 0.01 e in the median, and by about 0.3 e at most, in perchlorates, where our DFT code's match a calculation with all the electrons."}, "notes": ["A Bader charge is not an oxidation state: in a salt it's usually smaller, and in an alloy it also counts how the atoms share the space.", "Our own script averages the atoms' charges, and gives any maximum of the density on a bond between two like atoms of a non-metal or metalloid to those atoms.", "Electrons between the atoms, as in an electride, count as an atom's unless the density has a maximum there.", "The values leave out spin–orbit coupling."], "values": {"mean_charges_e": {"Y": 1.75, "Ge": -2.12, "P": -2.0, "Te": -1.41}, "mean_basin_volumes_Å3": {"Y": 16.3, "Ge": 35.2, "P": 32.7, "Te": 40.2}}, "structure": {"cell": {"a": 18.573, "b": 4.196, "c": 8.541, "beta": 104.77}, "sites": [["Y", "4i", 0.1588, 0, 0.0996], ["Y", "4i", 0.1732, 0, 0.5658], ["Y", "4i", 0.4925, 0, 0.7698], ["Ge", "4i", 0.3342, 0, 0.6689], ["P", "2a", 0, 0, 0], ["Te", "2c", 0, 0, 0.5], ["Te", "4i", 0.334, 0, 0.1663]], "relaxed_in": "r²SCAN+rVV10", "starting_structure": "a calculated one from the Alexandria database"}, "ground_state": {"method": "r²SCAN+rVV10", "program": "our DFT code", "energy_above_hull_meV_per_atom": 1, "magnetic_order": "none"}, "run_times": {"this_property": ["Our DFT code, r²SCAN+rVV10 single point with Bader charges (12 atoms, 288 k-points): 25 s on 16 vCPUs (AMD EPYC)."]}}